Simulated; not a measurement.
{"formula": "PdAuGe2", "space_group": "P2_1/m", "property": "Mössbauer parameters", "of": {"nucleus": "197Au"}, "method": {"name": "r²SCAN", "program": "dft", "known_error": "Those of linear gold(I) were 11 to 38% too small, and those of square-planar gold(III) up to 1.9 mm/s off, most of all where the measured one is near zero."}, "notes": ["Spin–orbit coupling is left out, which can move the gradients at and beside Au. In our tests it moved some heavy elements' by next to nothing, and Bi's in Bi₂Se₃ by over half."], "caution": "The crystal's structure or ground state is in some doubt; see the notes after the results.", "values": {"sites": {"Au": {"isomer_shift_mm_per_s": null, "quadrupole_splitting_mm_per_s": 0.84, "Vzz_1e21_V_per_m2": 7.46, "asymmetry": 0.63, "Vzz_axis": "along b"}}}, "structure": {"cell": {"a": 5.707, "b": 3.378, "c": 7.428, "beta": 102.05}, "sites": [["Pd", "2e", -0.0441, 0.25, 0.3308], ["Au", "2e", 0.7853, 0.25, 0.8978], ["Ge", "2e", 0.3202, 0.25, 0.8493], ["Ge", "2e", 0.6755, 0.25, 0.5423]], "relaxed_in": "r²SCAN", "starting_structure": "a calculated one from the Alexandria database"}, "ground_state": {"method": "r²SCAN", "program": "dft", "energy_above_hull_meV_per_atom": 121, "magnetic_order": "none"}, "notes_on_the_results": {"notes": ["The parameters are for atoms at rest. Velocities are for the γ ray of 77.3 keV. The splitting has the sign of eQVzz, for the ground level's tabulated quadrupole moment Q of +547 mb (Stone, IAEA, INDC(NDS)-0833, 2021).", "At Au the isomer shift comes out as +1.84 mm/s.", "By Löwdin's projections in the DFT code, Au's d orbitals hold 9.60 electrons, and dxy + dx²−y² − (dxz + dyz)/2 − dz² is −0.07, with z along the axis of Vzz. These counts move charge from anions to cations, so they compare only between sites with like neighbours, and to about 0.03 electron. A positive imbalance makes Vzz more positive, but uneven p orbitals, which aren't counted, often outweigh it.", "The isomer shift is against a source in Pt, from the density at the nucleus by a straight line that is fitted to the measured shifts of 12 sites. It misses those by nearly a fifth of their range, so the shift isn't given as a value.", "The remaining notes are on the crystal's structure and ground state.", "The crystal's relaxation moved far from the starting structure.", "Another structure of this formula, one built by analogy with a form of PdAuSn₂, in space group P-3m1, lies 28 meV per atom below the crystal."]}, "run_times": {"this_property": ["r²SCAN single point with electric field gradients (8 atoms, 2,720 k-points): 40 s on 16 vCPUs (Intel Xeon).", "r²SCAN single point with electric field gradients on a coarser k-mesh as a check (8 atoms, 1,320 k-points): 1.8 min on 4 vCPUs (Intel Xeon).", "r²SCAN single point (8 atoms, 600 k-points): 24 s on 16 vCPUs (Intel Xeon).", "Together these used 24 vCPU-minutes."]}}